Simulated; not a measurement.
{"reaction": "[BPh3]2 → 2 BPh3", "what": "Splitting the dimer of triphenylborane, in the gas", "ligands": {"Ph": "phenyl"}, "about": "Each species is calculated as one uncharged molecule in vacuum, in its lowest form found, whatever its form in a real solid, liquid or vapour. Molecules are chosen to fill series, and some have never been made.", "series": ["Splitting the dimer of MPh3, in the gas", "Splitting the dimer of BZ3, in the gas"], "method": {"program": "The DFT code, in Gaussian basis sets, with all electrons and scalar relativity (X2C).", "structures": "Shapes, conformers and spins were searched with the learned potential OrbMol-v2. The lowest few of each spin were then relaxed in PBE0-D3(BJ), which also gave the harmonic vibrations. That used x2c-TZVPPall on C and H, and the energies' basis on other atoms.", "energies": "Single points on those structures, each with a search for lower electronic states, in x2c-TZVPPall (quadruple zeta from K on) with added diffuse functions, and with no counterpoise correction. Open shells are unrestricted, and so is a singlet where that lowers it. Each species has the spin that is lowest in ωB97M-V, which is the main method. ωB97M(2) is a double hybrid.", "thermal_terms": "An ideal gas at 1 bar, of rigid rotors with PBE0-D3(BJ)'s unscaled harmonic vibrations. The entropy of modes under about 100 cm⁻¹ is damped by Grimme's formula. Only one conformer counts, so entropies and free energies of floppy molecules are rough. All the methods share these terms, and the spin–orbit shift.", "charges_and_bond_orders": "Intrinsic charges and spin populations come from the DFT code's own form of intrinsic atomic orbitals, and bond orders are Wiberg–Mayer indices in similar orbitals.", "spin_orbit_coupling": "Only degenerate radicals' first-order lowering is counted, from their PBE0 orbitals, or for a free atom from the DFT code's built-in PBE atom."}, "check_against_measurements": "This reaction counts as unchecked, as the check had too few cases like it. On 20 measured enthalpies of splitting dimers (halides of Li, Na, K, Al, Ga, In, Sn and Fe, and Al2Me6), ωB97M-V is off by a mean of 5 kJ/mol (3.1%), and passes the marks that were set beforehand.", "check_of_the_search": "Of 139 random reactions that were searched again, with 2.5 times the effort and other random starts, 0 of 263 species and 2 of 32 saddles came out over 4 kJ/mol lower. The largest fall in a barrier was 41 kJ/mol (13%). The reaction enthalpies moved by a mean of 0.1 kJ/mol (0.04%). That leaves out 1 whose repeat hadn't ended.", "products_less_reactants": {"enthalpy_at_298_K_kJ_per_mol": {"ωB97M-V": 59.4, "PBE0-D3(BJ)": 56.3, "r²SCAN-D4": 50.6, "ωB97M(2)": 57.5}, "agreement": "The 4 values agree on its sign. They span 9 kJ/mol, or 15% of ωB97M-V's.", "its_parts_kJ_per_mol": {"ωB97M-V electronic energy": 66.2, "spin–orbit shift": 0.0, "PBE0-D3(BJ) zero-point energy": -4.6, "heating to 298 K": -2.2}, "PBE0-D3(BJ)_entropy_at_298_K_J_per_mol_K": 200, "ωB97M-V_Gibbs_energy_at_1_bar_kJ_per_mol": {"298 K": 0, "500 K": -44, "700 K": -88}, "D3(BJ)_dispersion's_part_of_PBE0's_value_kJ_per_mol": 69.6}, "ceilings_on_the_rate": {"method": "A rough ceiling, as no path was searched: the equilibrium constant, times the rate at which the two products would rejoin if every collision of hard spheres 5 Å across did so, and at most kT/h. A barrier to rejoining, a change of spin or the need to line up makes the real rate lower, perhaps by powers of ten. It's the forward rate alone, in the high-pressure limit, so a small molecule at a reactor's pressure can be far slower, and a surface far faster. The rates aren't checked against measurements, and an error of 10 kJ/mol changes one 8-fold at 300 °C. The methods share their entropies, whose error can be tenfold too, and isn't in the spread.", "200 °C": "In every method it's at the cap that kT/h sets, 10^13.0 per s, so the energies don't limit it.", "300 °C": "In every method it's at the cap that kT/h sets, 10^13.1 per s, so the energies don't limit it.", "400 °C": "In every method it's at the cap that kT/h sets, 10^13.1 per s, so the energies don't limit it."}, "species": [{"species": "[BPh3]2", "name": "triphenylborane dimer", "formula": "C36H30B2", "spin": "singlet", "starts_relaxed": {"by the learned potential": 72, "by DFT, until clearly higher": 2}, "in_PBE0-D3(BJ)": {"bonds_to_the_centre": [{"ligand": "Ph", "count": 6, "distances_Å": {"B–C": 1.56}, "bond_order": 1.02, "relaxed_force_constant_N_per_m": 381, "ligand's_intrinsic_charge_e": -0.08}], "angles_degrees": {"C–B–C": [120]}, "distance_between_the_centres_Å": 3.943, "bond_order_between_the_centres": 0.0, "centre's_charge_e": {"intrinsic": 0.24, "Bader": 2.0}, "dipole_moment_D": 0.0, "highest_filled_level_eV": -6.98, "orbital_gap_eV": 4.94, "zero_point_energy_kJ_per_mol": 1467.7, "entropy_at_298_K_J_per_mol_K": 788, "strongest_harmonic_infrared_bands_[cm⁻¹,km/mol]": [[724, 301], [1286, 677], [1341, 139], [1473, 130], [1661, 161]], "atoms_Å": "B 0.000 0.000 0.000; C -0.303 -2.565 0.085; C -0.906 -3.715 0.564; C -1.933 -3.622 1.495; C -2.365 -2.375 1.923; C -1.773 -1.228 1.418; C -0.718 -1.292 0.498; H 0.506 -2.650 -0.631; H -0.573 -4.687 0.220; H -2.396 -4.522 1.884; H -3.159 -2.293 2.654; H -2.112 -0.264 1.773; C 2.074 0.833 -1.297; C 3.431 0.835 -1.573; C 4.279 -0.024 -0.886; C 3.758 -0.897 0.058; C 2.396 -0.911 0.309; C 1.520 -0.038 -0.349; H 1.424 1.517 -1.830; H 3.832 1.511 -2.318; H 5.343 -0.013 -1.088; H 4.413 -1.565 0.605; H 2.008 -1.588 1.060; C -0.160 2.573 0.135; C -0.870 3.762 0.126; C -2.230 3.754 -0.146; C -2.875 2.553 -0.405; C -2.163 1.365 -0.368; C -0.789 1.342 -0.096; H 0.898 2.596 0.363; H -0.360 4.695 0.337; H -2.788 4.684 -0.158; H -3.935 2.543 -0.627; H -2.680 0.431 -0.558; B 0.926 0.866 3.734; C 1.230 3.431 3.652; C 1.834 4.582 3.173; C 2.860 4.489 2.242; C 3.291 3.242 1.813; C 2.700 2.095 2.316; C 1.644 2.158 3.237; H 0.422 3.516 4.368; H 1.501 5.553 3.518; H 3.323 5.389 1.853; H 4.086 3.160 1.081; H 3.038 1.131 1.960; C -1.149 0.032 5.029; C -2.506 0.030 5.303; C -3.353 0.889 4.616; C -2.831 1.764 3.673; C -1.469 1.779 3.424; C -0.593 0.904 4.082; H -0.499 -0.652 5.561; H -2.908 -0.647 6.047; H -4.418 0.878 4.817; H -3.485 2.433 3.127; H -1.080 2.457 2.675; C 3.090 -0.498 4.102; C 3.802 -1.686 4.139; C 3.158 -2.888 3.880; C 1.797 -2.896 3.607; C 1.087 -1.707 3.598; C 1.715 -0.476 3.830; H 3.606 0.435 4.293; H 4.862 -1.675 4.362; H 3.716 -3.817 3.892; H 1.288 -3.829 3.396; H 0.029 -1.730 3.370"}}, {"species": "BPh3", "name": "triphenylborane", "formula": "C18H15B", "spin": "singlet", "starts_relaxed": {"by the learned potential": 32, "by DFT, until clearly higher": 1}, "in_PBE0-D3(BJ)": {"bonds_to_the_centre": [{"ligand": "Ph", "count": 3, "distances_Å": {"B–C": 1.558}, "bond_order": 1.02, "relaxed_force_constant_N_per_m": 383, "ligand's_intrinsic_charge_e": -0.08}], "angles_degrees": {"C–B–C": [120]}, "centre's_charge_e": {"intrinsic": 0.25, "Bader": 2.01}, "dipole_moment_D": 0.0, "highest_filled_level_eV": -7.15, "orbital_gap_eV": 5.24, "zero_point_energy_kJ_per_mol": 731.5, "entropy_at_298_K_J_per_mol_K": 494, "strongest_harmonic_infrared_bands_[cm⁻¹,km/mol]": [[721, 132], [1288, 425], [1339, 94], [1661, 85], [3202, 77]], "atoms_Å": "B 0.000 0.000 0.000; C -1.364 -1.940 1.017; C -1.506 -3.249 1.447; C -0.423 -4.115 1.399; C 0.796 -3.670 0.905; C 0.922 -2.369 0.448; C -0.151 -1.468 0.499; H -2.213 -1.268 1.069; H -2.460 -3.595 1.827; H -0.527 -5.136 1.746; H 1.645 -4.342 0.871; H 1.874 -2.033 0.054; C -1.253 2.256 -0.035; C -1.981 3.267 0.571; C -2.252 3.205 1.931; C -1.806 2.122 2.675; C -1.105 1.100 2.057; C -0.804 1.144 0.689; H -1.037 2.318 -1.095; H -2.333 4.108 -0.014; H -2.810 4.000 2.410; H -2.011 2.073 3.738; H -0.770 0.253 2.644; C 1.643 1.543 -1.257; C 2.505 1.828 -2.303; C 2.674 0.910 -3.330; C 1.993 -0.298 -3.296; C 1.157 -0.590 -2.230; C 0.954 0.325 -1.188; H 1.509 2.271 -0.465; H 3.040 2.770 -2.324; H 3.338 1.136 -4.156; H 2.119 -1.015 -4.098; H 0.637 -1.540 -2.206"}}], "notes_on_the_results": {"remarks": ["The lowest dimer found is a loose pair, with no bonded bridge."]}, "run_times": ["search over shapes, conformers and spins, with the learned potential OrbMol-v2, 2 runs (34 to 68 atoms): 117 to 1,274 s each on 4 vCPUs (AMD EPYC).", "PBE0-D3(BJ) relaxations and vibrations, in the DFT code (68 atoms): 49 s on one H200.", "single points in four functionals, with PBE0's charges and bond orders, in the DFT code (68 atoms): 57 s on one H200.", "PBE0-D3(BJ) relaxations and vibrations, in the DFT code (34 atoms): 268 s on 16 vCPUs (AMD EPYC).", "single points in four functionals, with PBE0's charges and bond orders, in the DFT code (34 atoms): 285 s on 16 vCPUs (AMD EPYC)."]}